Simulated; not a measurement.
{"series": "Mo in place of the oxide's cation, in a stack of amorphous SiO₂ between Mo(110) electrodes with 1.8 more O per nm², by its depth", "what_changes": "its depth", "about": "These values are gathered from the members' own records, and the series may have further members that aren't given here. A pair of members is compared in the methods that have both. The methods disagree on it if two put it in opposite orders, each by more than any stated margin, and it's otherwise too close to tell if one is within that margin. Signs are counted likewise. A percentage is null where the mean size is within the margin. Agreement between methods doesn't show that they're right.", "quantities": [{"quantity": "the formation energy at the electrode's Fermi level, with atoms from their elements, in eV", "methods_and_checks": ["Plane-wave PAW DFT, with waves that fade out about a cutoff of 510 eV and end at 561, a shifted 2×2×1 k-mesh and 0.2 eV of Gaussian smearing, extrapolated to none. The meta-GGA r²SCAN relaxed all the atoms, and so did the screened hybrid HSE06 for a defect that was put over 3.5 Å into the oxide. The other values, with the meta-GGA LAK's and the GGA PBEsol's, are single points on r²SCAN's structures. Each functional's last run had a search for lower electronic states, and a free spin unless a note says otherwise. A hybrid gives the oxide the widest gap of these, and is the least suited to the metal. Against 10 measured barriers for electrons, in stacks with stoichiometric interfaces, HSE06 was 1.34 eV off on average (42% of their size), mostly too low. That failed our check, as it did no better between like cases than predicting no change. Against 8 measured barriers for electrons, in stacks with oxidised interfaces, HSE06 was 0.80 eV off on average (25% of their size), mostly too low. That failed our check, as it did no better between like cases than predicting no change. A defect's shift of the barrier had the measured sign in 9 of 9 cases in HSE06, as a median over sites, though 7 of those medians were under 0.1 eV. No formation energy or size of a shift was checked. The members also differ in their sites' own bonding. The cell is neutral, so any charge on the defect comes from the electrodes, whose Fermi level sets it. Every value is for this cell's 8.9 × 10¹³ defects per cm², with no correction to a lone defect. Inside the oxide that density favours smaller charges, lowers a positive defect's levels and raises a negative one's. No value has vibrations or temperature. "], "members": [{"member": "2.4 Å from the electrode's outer plane at interface 1, where Si175 had four O", "note": "In r²SCAN O193 has left its site, 1.7 Å from the electrode's outer plane at interface 1, for a place 2.0 Å away and 1.2 Å from the electrode's outer plane at interface 1. So the values are of the defect together with that rearrangement. In r²SCAN the bonding also changed over 5 Å from the defect (Mo7–O154 and Mo11–O122), which is particular to this model, and the bands' shifts include that dipole.", "HSE06": 2.42, "LAK": 1.8, "r²SCAN": 2.22, "PBEsol": 2.11}, {"member": "9.1 Å from the electrode's outer plane at interface 1, in the amorphous SiO₂, where Si123 had four O", "note": "Its charge state is 0 in HSE06, LAK and r²SCAN. In r²SCAN the bonding also changed over 5 Å from the defect (Mo7–O154, Mo11–O122 and Mo76–O193), which is particular to this model, and the bands' shifts include that dipole. ", "HSE06": 5.12, "LAK": 4.59, "r²SCAN": 5.18}], "agreement": {"margin": 0.05, "all methods": {"on_each_member's_sign": {"agree": 2, "disagree": 0}, "on_each_pair's_order": {"agree": 1, "disagree": 0}}, "LAK against HSE06": {"on_each_member's_sign": {"agree": 2, "disagree": 0}, "on_each_pair's_order": {"agree": 1, "disagree": 0}, "mean_difference": -0.575, "mean_absolute_difference_as_percent_of_the_mean_size": 15.3, "mean_absolute_difference_in_changes_between_members_as_percent_of_their_mean_size": 3.3}, "r²SCAN against HSE06": {"on_each_member's_sign": {"agree": 2, "disagree": 0}, "on_each_pair's_order": {"agree": 1, "disagree": 0}, "mean_difference": -0.07, "mean_absolute_difference_as_percent_of_the_mean_size": 3.4, "mean_absolute_difference_in_changes_between_members_as_percent_of_their_mean_size": 9.6}}}]}